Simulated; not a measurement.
{"film": "amorphous ZrSiO₄", "gas": "H₂O", "bond": "Zr–O", "reaction": "Zr–O + H₂O → Zr–OH + H–O", "method": "Plane-wave PAW DFT in VASP 6.6.1, at Γ, in fixed periodic cells with one molecule and no spin. The learned potential PET-MAD, with D3(BJ), proposed paths from each bond's roomiest sides, chose the bonds that DFT repeats, and chose the optimiser's steps. r²SCAN+rVV10 converged every minimum and saddle on its own forces at 400 eV, and relaxed down both sides of each saddle. Vibrations, and the energies that an outcome or a doubt quotes, are also at those settings. The other energies are single points at those structures, at 600 eV and with harder PAW datasets for most non-metals, in r²SCAN+rVV10, r²SCAN, rev-vdW-DF2 and PBE0-D3(BJ), of which the last three may prefer other structures. The top and the products were also tried as a triplet and with opposed spins, in r²SCAN+rVV10.", "cells": "The film is modelled by 6 periodic cells, with no surface, which were chosen from 8 for a low energy, a wide gap and few dangling bonds. First the learned potential PET-MAD-S 1.6 quenched them from the melt at a median of about 70 K/ps, with springs to keep hot anions from pairing. r²SCAN, in an earlier build of our DFT code, then aged each by keeping whichever of over 100 local disturbances lowered it, and r²SCAN+rVV10 relaxed it to zero stress. This record uses 3 of them, with their atoms relaxed again in VASP.", "atoms_in_a_cell": {"O": 72, "Si": 18, "Zr": 18}, "check_against_measurements": "These reactions missed our check against the literature, which is thin, and covers only H₂O and H₂ at Si–O, Ge–O, Si–Si and Si–N. With zero-point energies, r²SCAN+rVV10's lowest energies of reaction were 0.5 to 1.6 eV under four measured enthalpies, in silica, a sodium silicate and amorphous silicon, with one sign right. That mean error of 1.1 eV, or 530% of their size, misses both our first mark of 35% and the looser 0.3 eV that replaced it. Looking afterwards, we found each measured value between our lowest and typical ones, so these quickly made cells' most strained bonds are probably weaker than those that such measurements see. Only two of three measured orders were right, as H₂ came out harder to free from silicon than from its nitride. Two barriers met their mark of 25% on average, which says little: H₂'s release from silicon was 36% too high, and SiO₂'s typical barrier for H₂O matched a value that a model only extrapolates from the growth of cracks.", "known_errors": "In 14 such reactions of small molecules, all four functionals put the top too low against CCSD(T), by 0.16 to 0.23 eV on average (12 to 18%). So their agreement doesn't bound the error, and a rate may be 10³ to 10⁴ times too high at 25 °C, though tunnelling would raise the true one. Their energies of reaction were 0.03 to 0.05 eV off (4 to 8%). At 26 bonds in films, none of them a sulphide or selenide, our second DFT code agreed in r²SCAN+rVV10 to about 0.01 eV (1 to 2%). So did a 2×2×2 mesh, but for In₂O₃ and silicon's Si–Si, where it was 0.05 to 0.08 eV higher (3 to 13%). The search can miss the molecule's lowest pose near a bond, which leaves a barrier too low. The rest is by the learned potential. In a cell twice as wide, tops moved by 0.05 eV on average (3%) and products by 0.08 eV (13%), mostly down. The choice of random bonds leaves a typical value unsure by about 0.2 eV (11% of a top, and 27% of an energy of reaction), and a lowest value depends on these cells' few most strained bonds. The search is less sure in a film with a metal. In three of six such cases, twice the effort found a top or products 0.3 to 0.4 eV lower (about half the lowest values' mean size). It moved medians by up to 0.4 eV (45% of their mean size) for H₂O, and by up to 1.9 eV (160%) for HBr in Al₂O₃, so a large molecule's typical values in a dense film mean little.", "definitions": "The molecule H–Y splits across one of the film's bonds M–X, to give M–Y and X–H. Here M is Zr, X is O, and Y is the molecule's O. At a metal, Y usually ends among several cations, of which M is only one and needn't be the nearest, so a film's different bonds can give much the same products. Energies over the free gas include the strain of making room in a cell of fixed volume, which a surface would spare, and which can outweigh the bonds' own energies in a dense film or for a large molecule. The molecule reacts alone, inside the film. A second molecule, a surface, a charge or a radical can lower the barrier greatly. Other reactions, as where H goes to an atom that isn't bonded to M, weren't searched, and may be easier or end lower. These products too may lie lower once they have moved further apart. The top is the path's highest saddle, and the barrier counts from the lowest minimum found before it, which is usually the intact molecule near the bond or bound to M. Its way through the film to that minimum isn't included, and may be the slower step. The potential also proposed other forms of the molecule and of the products near the path's two ends, and the ways between those and the path weren't followed. The energy of reaction is that of the products' lowest form found. Where the film relaxed lower once the gas was taken away, energies count from that. Rates are for one bond, by harmonic transition-state theory, with no tunnelling or back reaction. Only the molecule, M, X and X's own H vibrate, none more softly than 60 cm⁻¹. A prefactor goes with the barrier as given, and so holds the zero-point term. The rate at 1 bar is the rate once there times the chance that a molecule is there, in equilibrium with an ideal gas, and free energies have each gas at 1 bar. The film needn't last at these temperatures.", "search": "The cells have 328 such bonds. The potential searched 24 at random, and 24 more whose tops or products were their cell's lowest in a quicker look at the rest. At the random ones it found a saddle at 18, other bonds reacting too or instead at 3 and products that didn't last at 3. Those counts aren't DFT's.", "summary_eV": {"the lowest top over the free gas": {"r²SCAN+rVV10": -1.01, "r²SCAN": -0.75, "rev-vdW-DF2": -0.81, "PBE0-D3(BJ)": -0.81, "note": "M and X stay bonded."}, "the barrier at the bond with the lowest top": {"r²SCAN+rVV10": 0.39, "r²SCAN": 0.4, "rev-vdW-DF2": 0.33, "PBE0-D3(BJ)": 0.46, "note": "M and X stay bonded."}, "the lowest energy of reaction": {"r²SCAN+rVV10": -1.56, "r²SCAN": -1.3, "rev-vdW-DF2": -1.31, "PBE0-D3(BJ)": -1.47, "note": "M and X stay bonded."}, "a typical top over the free gas": {"r²SCAN+rVV10": 1.16, "r²SCAN": 1.42, "rev-vdW-DF2": 1.29, "PBE0-D3(BJ)": 1.28, "note": "It's over 3 bonds. M and X stay bonded at 3 of them. A doubt at one of them: The path's own end is only 0.11 eV under its top, so the way on to the products' lowest form may pass higher. A doubt at one of them: With the gas taken from the path's start, the film relaxes to a form 0.11 eV over its first, so energies over the bare film may be too high by as much, and the barrier off by as much."}, "a typical barrier": {"note": "None is given at a metal, where it would mostly measure dragging a bound molecule from another cation to a crowded bond."}, "a typical energy of reaction": {"r²SCAN+rVV10": 0.52, "r²SCAN": 0.79, "rev-vdW-DF2": 0.69, "PBE0-D3(BJ)": 0.66, "note": "It's over 3 bonds. M and X stay bonded at 3 of them. A doubt at one of them: With the gas taken from the path's start, the film relaxes to a form 0.11 eV over its first, so energies over the bare film may be too high by as much, and the barrier off by as much."}}, "methods_agree_on": {"the sign of the lowest energy of reaction": true, "the sign of a typical energy of reaction": true, "the order of the bonds' tops": false, "the order of their energies of reaction": true}, "bonds": [{"cell": 1, "atoms_M_and_X": [91, 71], "chosen_for": "low products", "outcome": "The path has one saddle. The barrier counts from another minimum of the molecule's, which lies 1.56 eV under the path's start. The molecule rests on another atom than M, and the barrier includes its move from there, where it may split more easily. With the rest of the film held, the reacting atoms have no unstable vibration at the top, so their softest stands in for it, and any rate is rougher. The products' lowest form is 2.19 eV under the path's own end. M and X stay bonded in the products.", "over_the_free_gas_and_the_bare_film_eV": {"before the top": {"r²SCAN+rVV10": -1.15, "r²SCAN": -0.91, "rev-vdW-DF2": -0.88, "PBE0-D3(BJ)": -1.12}, "top": {"r²SCAN+rVV10": 0.69, "r²SCAN": 0.93, "rev-vdW-DF2": 0.96, "PBE0-D3(BJ)": 0.7}, "products": {"r²SCAN+rVV10": -1.56, "r²SCAN": -1.3, "rev-vdW-DF2": -1.31, "PBE0-D3(BJ)": -1.47}}, "barrier_eV": {"r²SCAN+rVV10": 1.84, "r²SCAN": 1.84, "rev-vdW-DF2": 1.84, "PBE0-D3(BJ)": 1.82}, "r²SCAN+rVV10": {"zero-point_energies_to_add_eV": {"before the top": 0.13, "top": 0.11, "products": 0.11}, "bare_film": {"M's_neighbours_Å": "O 1.98, O 2.02, O 2.18, O 2.18, O 2.20, O 2.22", "X's_neighbours_Å": "Zr 1.96, Zr 2.02, Zr 2.80", "angles_at_X_from_M_degrees": [92, 159], "distances_Å": {"M–X": 2.02}, "Bader_charges": {"M": 2.74, "X": -1.25}, "gap_at_Γ_eV": {"r²SCAN+rVV10": 4.34, "PBE0-D3(BJ)": 6.26}}, "before the top": {"distances_Å": {"M–X": 2.02, "M–Y": 4.29, "Y–H": 1.0, "X–H": 2.86}, "Bader_charges": {"M": 2.73, "X": -1.27, "Y": -1.34, "H": 0.67}, "Y's_neighbours_Å": "H 1.00, H 1.00, Zr 2.22", "other_bonds_changed": {"made": {"O–Zr": 1, "Zr–O(Y)": 1}, "parted": {"O–Zr": 2}}, "gap_at_Γ_eV": {"r²SCAN+rVV10": 4.45, "PBE0-D3(BJ)": 6.37}}, "top": {"distances_Å": {"M–X": 2.28, "M–Y": 2.29, "Y–H": 1.37, "X–H": 1.04}, "Bader_charges": {"M": 2.72, "X": -1.34, "Y": -1.28, "H": 0.65}, "other_bonds_changed": {"made": {"Zr–O(Y)": 1}, "parted": {"O–Zr": 2}}, "gap_at_Γ_eV": {"r²SCAN+rVV10": 4.22, "PBE0-D3(BJ)": 6.17}}, "products": {"distances_Å": {"M–X": 2.19, "M–Y": 2.15, "Y–H": 3.02, "X–H": 0.98}, "Bader_charges": {"M": 2.77, "X": -1.31, "Y": -1.31, "H": 0.64}, "Y's_neighbours_Å": "H 0.98, Zr 2.10, Zr 2.15", "other_bonds_changed": {"made": {"O–Zr": 4, "Zr–O(Y)": 1}, "parted": {"O–Zr": 7}}, "gap_at_Γ_eV": {"r²SCAN+rVV10": 4.13, "PBE0-D3(BJ)": 6.07}}, "atoms_about_M_at_the_top_Å": "Zr(M) 0.00 0.00 0.00; O -1.71 0.71 0.62; O 0.20 -1.05 1.73; O -1.03 -1.53 -1.18; O 0.20 1.56 -1.60; O(X) 2.28 -0.02 -0.07; O(Y) 1.16 -1.95 -0.35; O 0.97 1.87 0.93; H(H) 2.12 -1.05 0.05; H 1.47 -2.15 -1.25; Zr -0.37 -3.45 -0.10; Zr 2.94 1.37 1.56; O 2.25 0.05 2.92; O 3.07 2.23 -0.68; Zr 4.01 0.11 -1.26; O 3.09 -1.06 -2.75; O 1.04 -4.04 -1.43; O 1.49 -4.01 1.20; O 4.53 0.35 0.81; O 3.83 -2.55 1.45", "rates": {"25 °C": {"log10_prefactor_per_s": 12.8, "log10_rate_once_there_per_s": -18.4, "log10_rate_at_1_bar_per_s": -18.4, "its_range_over_the_methods": [-18.4, -18.1], "free_energy_of_reaction_eV": -1.0}, "400 °C": {"log10_prefactor_per_s": 12.6, "log10_rate_once_there_per_s": -1.2, "log10_rate_at_1_bar_per_s": -2.1, "its_range_over_the_methods": [-4.0, -2.1], "free_energy_of_reaction_eV": -0.37}, "900 °C": {"log10_prefactor_per_s": 12.5, "log10_rate_once_there_per_s": 4.6, "log10_rate_at_1_bar_per_s": 0.5, "its_range_over_the_methods": [-0.7, 0.5], "free_energy_of_reaction_eV": 0.42}}}, "doubts": ["Some of these results are doubtful; see the notes after them."], "notes_on_the_results": {"doubts": ["The path's own end is only 0.07 eV under its top, so the way on to the products' lowest form may pass higher."]}}, {"cell": 1, "atoms_M_and_X": [97, 33], "chosen_for": "being typical", "outcome": "The path has one saddle. The barrier counts from another minimum of the molecule's, which lies 1.15 eV under the path's start. The molecule rests on another atom than M, and the barrier includes its move from there, where it may split more easily. With the rest of the film held, the reacting atoms have no unstable vibration at the top, so their softest stands in for it, and any rate is rougher. M and X stay bonded in the products.", "over_the_free_gas_and_the_bare_film_eV": {"before the top": {"r²SCAN+rVV10": -0.77, "r²SCAN": -0.52, "rev-vdW-DF2": -0.53, "PBE0-D3(BJ)": -0.72}, "top": {"r²SCAN+rVV10": 0.99, "r²SCAN": 1.25, "rev-vdW-DF2": 1.12, "PBE0-D3(BJ)": 1.11}, "products": {"r²SCAN+rVV10": 0.7, "r²SCAN": 0.98, "rev-vdW-DF2": 0.88, "PBE0-D3(BJ)": 0.85}}, "barrier_eV": {"r²SCAN+rVV10": 1.76, "r²SCAN": 1.77, "rev-vdW-DF2": 1.65, "PBE0-D3(BJ)": 1.84}, "r²SCAN+rVV10": {"zero-point_energies_to_add_eV": {"before the top": 0.13, "top": 0.06, "products": 0.16}, "bare_film": {"M's_neighbours_Å": "O 2.00, O 2.10, O 2.22, O 2.22, O 2.22, O 2.23, O 2.25", "X's_neighbours_Å": "Zr 2.10, Zr 2.23, Zr 2.33, Zr 2.43", "angles_at_X_from_M_degrees": [97, 109, 140], "distances_Å": {"M–X": 2.23}, "Bader_charges": {"M": 2.72, "X": -1.34}, "gap_at_Γ_eV": {"r²SCAN+rVV10": 4.34, "PBE0-D3(BJ)": 6.26}}, "before the top": {"distances_Å": {"M–X": 2.15, "M–Y": 4.12, "Y–H": 0.98, "X–H": 3.19}, "Bader_charges": {"M": 2.73, "X": -1.32, "Y": -1.32, "H": 0.66}, "Y's_neighbours_Å": "H 0.98, H 0.98, Zr 2.41", "other_bonds_changed": {"made": {"Zr–O(Y)": 1}, "parted": {"O–Zr": 1}}, "gap_at_Γ_eV": {"r²SCAN+rVV10": 4.35, "PBE0-D3(BJ)": 6.28}}, "top": {"distances_Å": {"M–X": 2.28, "M–Y": 2.83, "Y–H": 1.26, "X–H": 1.12}, "Bader_charges": {"M": 2.72, "X": -1.34, "Y": -1.33, "H": 0.6}, "other_bonds_changed": {"made": {"Zr–O(Y)": 1}, "parted": {"O–Zr": 1}}, "gap_at_Γ_eV": {"r²SCAN+rVV10": 4.34, "PBE0-D3(BJ)": 6.29}}, "products": {"distances_Å": {"M–X": 2.3, "M–Y": 2.41, "Y–H": 2.3, "X–H": 1.0}, "Bader_charges": {"M": 2.72, "X": -1.31, "Y": -1.3, "H": 0.59}, "Y's_neighbours_Å": "H 0.97, Zr 2.22, Zr 2.40, Zr 2.41", "other_bonds_changed": {"made": {"Zr–O(Y)": 2}, "parted": {"O–Zr": 1, "O(X)–Zr": 1}}, "gap_at_Γ_eV": {"r²SCAN+rVV10": 4.41, "PBE0-D3(BJ)": 6.38}}, "atoms_about_M_at_the_top_Å": "Zr(M) 0.00 0.00 0.00; O 1.33 -0.68 1.34; O -0.05 -2.07 -0.59; O 1.30 0.79 -1.53; O 0.96 1.89 0.61; O -0.96 -0.01 -2.05; O -1.76 1.32 0.57; O(X) -1.23 -0.97 1.66; H(H) -1.82 -1.33 0.78; O(Y) -2.61 -1.08 -0.17; Zr -3.21 0.10 1.62; H -3.15 -1.88 -0.31; Zr -0.56 -3.64 0.70; O 0.32 -0.81 3.92; O -2.06 0.80 3.49; O -0.09 -3.23 2.77; Zr -1.60 -2.10 3.47; O -2.35 -3.50 1.54; O -3.57 -1.51 2.69; O -4.34 -0.36 -1.87; O -4.78 -2.31 0.11; Si -5.25 -1.00 -0.70", "rates": {"25 °C": {"log10_prefactor_per_s": 13.8, "log10_rate_once_there_per_s": -15.9, "log10_rate_at_1_bar_per_s": -15.9, "its_range_over_the_methods": [-17.2, -15.1], "free_energy_of_reaction_eV": 1.33}, "400 °C": {"log10_prefactor_per_s": 13.0, "log10_rate_once_there_per_s": -0.1, "log10_rate_at_1_bar_per_s": -3.4, "its_range_over_the_methods": [-5.4, -3.4], "free_energy_of_reaction_eV": 2.0}, "900 °C": {"log10_prefactor_per_s": 12.8, "log10_rate_once_there_per_s": 5.2, "log10_rate_at_1_bar_per_s": -0.1, "its_range_over_the_methods": [-1.2, -0.1], "free_energy_of_reaction_eV": 2.88}}}}, {"cell": 1, "atoms_M_and_X": [102, 62], "chosen_for": "being typical", "outcome": "The path has one saddle. The barrier counts from another minimum of the molecule's, which lies 0.36 eV under the path's start. The molecule rests on another atom than M, and the barrier includes its move from there, where it may split more easily. With the rest of the film held, the reacting atoms have no unstable vibration at the top, so their softest stands in for it, and any rate is rougher. The products' lowest form is 0.64 eV under the path's own end. M and X stay bonded in the products.", "over_the_free_gas_and_the_bare_film_eV": {"before the top": {"r²SCAN+rVV10": -0.98, "r²SCAN": -0.74, "rev-vdW-DF2": -0.66, "PBE0-D3(BJ)": -0.97}, "top": {"r²SCAN+rVV10": 1.52, "r²SCAN": 1.77, "rev-vdW-DF2": 1.71, "PBE0-D3(BJ)": 1.56}, "products": {"r²SCAN+rVV10": 0.78, "r²SCAN": 1.04, "rev-vdW-DF2": 0.99, "PBE0-D3(BJ)": 0.95}}, "barrier_eV": {"r²SCAN+rVV10": 2.5, "r²SCAN": 2.51, "rev-vdW-DF2": 2.36, "PBE0-D3(BJ)": 2.53}, "r²SCAN+rVV10": {"zero-point_energies_to_add_eV": {"before the top": 0.12, "top": 0.12, "products": 0.1}, "bare_film": {"M's_neighbours_Å": "O 1.99, O 2.00, O 2.10, O 2.17, O 2.31, O 2.33, O 2.73, O 2.80", "X's_neighbours_Å": "Si 1.60, Zr 1.99", "angles_at_X_from_M_degrees": [160], "distances_Å": {"M–X": 1.99}, "Bader_charges": {"M": 2.69, "X": -1.47}, "gap_at_Γ_eV": {"r²SCAN+rVV10": 4.34, "PBE0-D3(BJ)": 6.26}}, "before the top": {"distances_Å": {"M–X": 2.07, "M–Y": 3.8, "Y–H": 1.03, "X–H": 1.48}, "Bader_charges": {"M": 2.7, "X": -1.49, "Y": -1.36, "H": 0.68}, "Y's_neighbours_Å": "H 0.99, H 1.03, Zr 2.19, Zr 2.63", "other_bonds_changed": {"made": {"Zr–O(Y)": 1}, "parted": {"O–Zr": 4}}, "gap_at_Γ_eV": {"r²SCAN+rVV10": 4.36, "PBE0-D3(BJ)": 6.33}}, "top": {"distances_Å": {"M–X": 2.3, "M–Y": 2.14, "Y–H": 2.03, "X–H": 0.98}, "Bader_charges": {"M": 2.69, "X": -1.47, "Y": -1.28, "H": 0.66}, "other_bonds_changed": {"made": {"Zr–O(Y)": 1}, "parted": {"O–Zr": 2}}, "gap_at_Γ_eV": {"r²SCAN+rVV10": 3.75, "PBE0-D3(BJ)": 5.68}}, "products": {"distances_Å": {"M–X": 2.34, "M–Y": 2.45, "Y–H": 3.14, "X–H": 1.05}, "Bader_charges": {"M": 2.7, "X": -1.5, "Y": -1.33, "H": 0.68}, "Y's_neighbours_Å": "H 0.97, Zr 2.30, Zr 2.33, Zr 2.45", "other_bonds_changed": {"made": {"O–Zr": 1, "O(X)–Zr": 1, "Zr–O(Y)": 2}, "parted": {"O–Zr": 4}}, "gap_at_Γ_eV": {"r²SCAN+rVV10": 4.04, "PBE0-D3(BJ)": 5.94}}, "atoms_about_M_at_the_top_Å": "Zr(M) 0.00 0.00 0.00; O 1.45 -1.16 -0.82; O(Y) 1.47 -0.59 1.44; O -0.02 1.06 -1.88; O -2.11 0.53 -0.39; O 1.61 1.51 0.29; O -0.42 1.17 1.91; O(X) -0.92 -1.52 1.46; O -0.94 -1.49 -1.53; H(H) -0.17 -1.61 2.07; H 1.58 -0.36 2.37; Zr 2.35 -2.38 0.68; O -2.84 0.23 2.37; Si -2.06 -2.73 1.59; O -2.74 -2.87 0.13; O 1.94 -2.47 2.61; O -1.09 -4.01 2.04; O -2.99 -2.51 2.87; O -0.25 -1.89 4.81", "rates": {"25 °C": {"log10_prefactor_per_s": 12.6, "log10_rate_once_there_per_s": -29.7, "log10_rate_at_1_bar_per_s": -29.7, "its_range_over_the_methods": [-30.3, -27.4], "free_energy_of_reaction_eV": 1.35}, "400 °C": {"log10_prefactor_per_s": 12.8, "log10_rate_once_there_per_s": -5.9, "log10_rate_at_1_bar_per_s": -7.9, "its_range_over_the_methods": [-9.8, -7.9], "free_energy_of_reaction_eV": 2.0}, "900 °C": {"log10_prefactor_per_s": 13.0, "log10_rate_once_there_per_s": 2.2, "log10_rate_at_1_bar_per_s": -2.6, "its_range_over_the_methods": [-3.7, -2.6], "free_energy_of_reaction_eV": 2.85}}}, "doubts": ["Some of these results are doubtful; see the notes after them."], "notes_on_the_results": {"doubts": ["The path's own end is only 0.11 eV under its top, so the way on to the products' lowest form may pass higher."]}}, {"cell": 2, "atoms_M_and_X": [108, 41], "chosen_for": "a low top", "outcome": "The path has one saddle. M and X stay bonded in the products.", "over_the_free_gas_and_the_bare_film_eV": {"before the top": {"r²SCAN+rVV10": -1.4, "r²SCAN": -1.15, "rev-vdW-DF2": -1.15, "PBE0-D3(BJ)": -1.28}, "top": {"r²SCAN+rVV10": -0.98, "r²SCAN": -0.72, "rev-vdW-DF2": -0.74, "PBE0-D3(BJ)": -0.81}, "products": {"r²SCAN+rVV10": -1.25, "r²SCAN": -0.99, "rev-vdW-DF2": -0.94, "PBE0-D3(BJ)": -1.12}}, "barrier_eV": {"r²SCAN+rVV10": 0.43, "r²SCAN": 0.43, "rev-vdW-DF2": 0.41, "PBE0-D3(BJ)": 0.46}, "r²SCAN+rVV10": {"zero-point_energies_to_add_eV": {"before the top": 0.14, "top": 0.0, "products": 0.12}, "top's_imaginary_wavenumber_with_the_rest_of_the_film_held_per_cm": 635, "bare_film": {"M's_neighbours_Å": "O 1.92, O 2.00, O 2.07, O 2.09, O 2.17", "X's_neighbours_Å": "Zr 2.07, Zr 2.11, Zr 2.15", "angles_at_X_from_M_degrees": [99, 155], "distances_Å": {"M–X": 2.07}, "Bader_charges": {"M": 2.64, "X": -1.32}, "gap_at_Γ_eV": {"r²SCAN+rVV10": 4.21, "PBE0-D3(BJ)": 6.17}}, "before the top": {"distances_Å": {"M–X": 2.07, "M–Y": 2.54, "Y–H": 0.99, "X–H": 2.57}, "Bader_charges": {"M": 2.66, "X": -1.32, "Y": -1.33, "H": 0.66}, "Y's_neighbours_Å": "H 0.99, H 1.01, Zr 2.29, Zr 2.54", "other_bonds_changed": {"made": {"Zr–O(Y)": 1}, "parted": {"O–Zr": 1}}, "gap_at_Γ_eV": {"r²SCAN+rVV10": 4.23, "PBE0-D3(BJ)": 6.2}}, "top": {"distances_Å": {"M–X": 2.21, "M–Y": 2.41, "Y–H": 1.21, "X–H": 1.24}, "Bader_charges": {"M": 2.66, "X": -1.34, "Y": -1.32, "H": 0.63}, "other_bonds_changed": {"made": {"Zr–O(Y)": 1}, "parted": {"O–Zr": 1}}, "gap_at_Γ_eV": {"r²SCAN+rVV10": 4.28, "PBE0-D3(BJ)": 6.25}}, "products": {"distances_Å": {"M–X": 2.22, "M–Y": 2.2, "Y–H": 2.07, "X–H": 0.98}, "Bader_charges": {"M": 2.7, "X": -1.33, "Y": -1.35, "H": 0.63}, "Y's_neighbours_Å": "H 0.98, Zr 2.13, Zr 2.20", "other_bonds_changed": {"made": {"O–Zr": 1, "Zr–O(Y)": 1}, "parted": {"O–Zr": 1}}, "gap_at_Γ_eV": {"r²SCAN+rVV10": 4.2, "PBE0-D3(BJ)": 6.17}}, "atoms_about_M_at_the_top_Å": "Zr(M) 0.00 0.00 0.00; O 0.63 1.74 0.55; O -0.40 -1.11 1.60; O 1.32 -1.07 -1.25; O -0.43 0.86 -1.92; O(X) -2.08 0.75 0.04; H(H) -2.17 -0.31 -0.62; O(Y) -1.70 -1.33 -1.07; H -1.44 -1.19 -2.00; Zr -1.72 2.49 -1.31; O -2.67 -2.40 1.27; O -0.03 -2.07 -3.30; O -0.91 -3.94 -0.23; Zr -3.86 1.30 1.18; Zr -2.75 -3.22 -0.52; O -2.73 2.72 2.19; O -3.68 2.68 -0.49; O -3.99 0.04 -2.67; O -4.28 -2.23 -1.25", "rates": {"25 °C": {"log10_prefactor_per_s": 15.0, "log10_rate_once_there_per_s": 7.8, "log10_rate_at_1_bar_per_s": 7.8, "its_range_over_the_methods": [7.2, 8.2], "free_energy_of_reaction_eV": -0.68}, "400 °C": {"log10_prefactor_per_s": 14.0, "log10_rate_once_there_per_s": 10.8, "log10_rate_at_1_bar_per_s": 10.8, "its_range_over_the_methods": [10.0, 10.8], "free_energy_of_reaction_eV": -0.04}, "900 °C": {"log10_prefactor_per_s": 13.7, "log10_rate_once_there_per_s": 11.9, "log10_rate_at_1_bar_per_s": 9.0, "its_range_over_the_methods": [7.9, 9.0], "free_energy_of_reaction_eV": 0.77}}}}, {"cell": 2, "atoms_M_and_X": [108, 45], "chosen_for": "a low top", "outcome": "The path has one saddle. M and X stay bonded in the products.", "over_the_free_gas_and_the_bare_film_eV": {"before the top": {"r²SCAN+rVV10": -1.4, "r²SCAN": -1.15, "rev-vdW-DF2": -1.15, "PBE0-D3(BJ)": -1.27}, "top": {"r²SCAN+rVV10": -1.01, "r²SCAN": -0.75, "rev-vdW-DF2": -0.81, "PBE0-D3(BJ)": -0.81}, "products": {"r²SCAN+rVV10": -1.35, "r²SCAN": -1.09, "rev-vdW-DF2": -1.07, "PBE0-D3(BJ)": -1.23}}, "barrier_eV": {"r²SCAN+rVV10": 0.39, "r²SCAN": 0.4, "rev-vdW-DF2": 0.33, "PBE0-D3(BJ)": 0.46}, "r²SCAN+rVV10": {"zero-point_energies_to_add_eV": {"before the top": 0.14, "top": 0.01, "products": 0.13}, "top's_imaginary_wavenumber_with_the_rest_of_the_film_held_per_cm": 796, "bare_film": {"M's_neighbours_Å": "O 1.92, O 2.00, O 2.07, O 2.09, O 2.17", "X's_neighbours_Å": "Zr 2.09, Zr 2.10, Zr 2.16", "angles_at_X_from_M_degrees": [98, 149], "distances_Å": {"M–X": 2.09}, "Bader_charges": {"M": 2.64, "X": -1.3}, "gap_at_Γ_eV": {"r²SCAN+rVV10": 4.21, "PBE0-D3(BJ)": 6.17}}, "before the top": {"distances_Å": {"M–X": 2.14, "M–Y": 2.54, "Y–H": 0.98, "X–H": 2.47}, "Bader_charges": {"M": 2.66, "X": -1.31, "Y": -1.34, "H": 0.66}, "Y's_neighbours_Å": "H 0.98, H 1.01, Zr 2.29, Zr 2.54", "other_bonds_changed": {"made": {"Zr–O(Y)": 1}, "parted": {"O–Zr": 1}}, "gap_at_Γ_eV": {"r²SCAN+rVV10": 4.23, "PBE0-D3(BJ)": 6.2}}, "top": {"distances_Å": {"M–X": 2.24, "M–Y": 2.48, "Y–H": 1.19, "X–H": 1.28}, "Bader_charges": {"M": 2.65, "X": -1.33, "Y": -1.33, "H": 0.62}, "other_bonds_changed": {"made": {"Zr–O(Y)": 1}, "parted": {"O–Zr": 1}}, "gap_at_Γ_eV": {"r²SCAN+rVV10": 4.28, "PBE0-D3(BJ)": 6.22}}, "products": {"distances_Å": {"M–X": 2.27, "M–Y": 2.27, "Y–H": 1.96, "X–H": 0.98}, "Bader_charges": {"M": 2.68, "X": -1.33, "Y": -1.35, "H": 0.63}, "Y's_neighbours_Å": "H 0.98, Zr 2.13, Zr 2.27", "other_bonds_changed": {"made": {"Zr–O(Y)": 1}, "parted": {"O–Zr": 1}}, "gap_at_Γ_eV": {"r²SCAN+rVV10": 4.3, "PBE0-D3(BJ)": 6.26}}, "atoms_about_M_at_the_top_Å": "Zr(M) 0.00 0.00 0.00; O 0.85 1.68 0.39; O -0.24 -1.13 1.60; O -1.85 0.93 0.14; O 1.39 -1.07 -1.31; O(X) -0.57 0.70 -2.04; H(H) -1.23 -0.39 -1.92; O(Y) -1.40 -1.46 -1.43; H -0.76 -1.97 -1.97; Zr -1.66 2.47 -1.36; Si 1.47 -1.21 -2.95; O -2.52 -2.36 1.19; O 0.13 3.22 -2.17; O -0.78 -3.90 -0.33; O 0.17 -2.09 -3.44; O 1.64 0.17 -3.72; Zr -2.63 -3.17 -0.60; Zr 0.29 1.77 -3.77; O -1.90 2.22 -3.55; O -3.88 0.09 -2.75; O -1.34 -0.34 -4.63; O -4.13 -2.17 -1.32", "rates": {"25 °C": {"log10_prefactor_per_s": 14.8, "log10_rate_once_there_per_s": 8.2, "log10_rate_at_1_bar_per_s": 8.2, "its_range_over_the_methods": [7.0, 9.2], "free_energy_of_reaction_eV": -0.76}, "400 °C": {"log10_prefactor_per_s": 13.9, "log10_rate_once_there_per_s": 10.9, "log10_rate_at_1_bar_per_s": 10.9, "its_range_over_the_methods": [10.1, 10.9], "free_energy_of_reaction_eV": -0.12}, "900 °C": {"log10_prefactor_per_s": 13.6, "log10_rate_once_there_per_s": 11.9, "log10_rate_at_1_bar_per_s": 9.0, "its_range_over_the_methods": [7.9, 9.0], "free_energy_of_reaction_eV": 0.71}}}}, {"cell": 3, "atoms_M_and_X": [97, 26], "chosen_for": "being typical", "outcome": "The path has one saddle. The barrier counts from another minimum of the molecule's, which lies 0.68 eV under the path's start. The molecule rests on another atom than M, and the barrier includes its move from there, where it may split more easily. With the rest of the film held, the reacting atoms have no unstable vibration at the top, so their softest stands in for it, and any rate is rougher. M and X stay bonded in the products.", "over_the_free_gas_and_the_bare_film_eV": {"before the top": {"r²SCAN+rVV10": -1.33, "r²SCAN": -1.08, "rev-vdW-DF2": -1.13, "PBE0-D3(BJ)": -1.28}, "top": {"r²SCAN+rVV10": 0.97, "r²SCAN": 1.25, "rev-vdW-DF2": 1.05, "PBE0-D3(BJ)": 1.18}, "products": {"r²SCAN+rVV10": 0.08, "r²SCAN": 0.36, "rev-vdW-DF2": 0.22, "PBE0-D3(BJ)": 0.19}}, "barrier_eV": {"r²SCAN+rVV10": 2.3, "r²SCAN": 2.32, "rev-vdW-DF2": 2.18, "PBE0-D3(BJ)": 2.46}, "r²SCAN+rVV10": {"zero-point_energies_to_add_eV": {"before the top": 0.12, "top": 0.1, "products": 0.11}, "bare_film": {"M's_neighbours_Å": "O 2.07, O 2.08, O 2.12, O 2.17, O 2.23, O 2.34, O 2.36", "X's_neighbours_Å": "Zr 2.08, Zr 2.09, Zr 2.12", "angles_at_X_from_M_degrees": [109, 132], "distances_Å": {"M–X": 2.12}, "Bader_charges": {"M": 2.7, "X": -1.31}, "gap_at_Γ_eV": {"r²SCAN+rVV10": 4.37, "PBE0-D3(BJ)": 6.33}}, "before the top": {"distances_Å": {"M–X": 2.09, "M–Y": 4.67, "Y–H": 0.98, "X–H": 3.0}, "Bader_charges": {"M": 2.7, "X": -1.3, "Y": -1.36, "H": 0.67}, "Y's_neighbours_Å": "H 0.98, H 1.00, Zr 2.24", "other_bonds_changed": {"made": {"Zr–O(Y)": 1}}, "gap_at_Γ_eV": {"r²SCAN+rVV10": 4.43, "PBE0-D3(BJ)": 6.39}}, "top": {"distances_Å": {"M–X": 2.24, "M–Y": 2.2, "Y–H": 1.71, "X–H": 0.99}, "Bader_charges": {"M": 2.66, "X": -1.33, "Y": -1.32, "H": 0.66}, "other_bonds_changed": {"made": {"O–Zr": 4, "Zr–O(Y)": 1}, "parted": {"O–Zr": 2, "O–Zr(M)": 2}}, "gap_at_Γ_eV": {"r²SCAN+rVV10": 4.12, "PBE0-D3(BJ)": 6.07}}, "products": {"distances_Å": {"M–X": 2.12, "M–Y": 2.24, "Y–H": 3.11, "X–H": 0.98}, "Bader_charges": {"M": 2.68, "X": -1.32, "Y": -1.28, "H": 0.66}, "Y's_neighbours_Å": "H 0.97, Zr 2.13, Zr 2.24", "other_bonds_changed": {"made": {"O–Zr": 6, "Zr–O(Y)": 1}, "parted": {"O–Zr": 3, "O(X)–Zr": 1, "O–Zr(M)": 1}}, "gap_at_Γ_eV": {"r²SCAN+rVV10": 4.13, "PBE0-D3(BJ)": 6.12}}, "atoms_about_M_at_the_top_Å": "Zr(M) 0.00 0.00 0.00; O -0.42 -2.00 0.17; O 1.40 0.52 1.46; O -0.52 1.97 0.60; O -1.83 0.53 -1.01; O(Y) 0.37 1.27 -1.76; O(X) 2.07 -0.18 -0.85; H(H) 1.93 0.62 -1.43; H 0.49 0.80 -2.63; Zr -1.25 2.65 -1.19; Zr 3.50 0.61 0.70; Zr 2.29 -1.85 -2.29; O 1.25 -0.57 -3.62; O 3.92 1.93 -0.76; O -1.68 2.67 -3.40; O 0.34 3.83 -2.63; O 4.15 -1.51 -1.62", "rates": {"25 °C": {"log10_prefactor_per_s": 12.6, "log10_rate_once_there_per_s": -26.2, "log10_rate_at_1_bar_per_s": -26.2, "its_range_over_the_methods": [-29.0, -24.2], "free_energy_of_reaction_eV": 0.65}, "400 °C": {"log10_prefactor_per_s": 12.5, "log10_rate_once_there_per_s": -4.7, "log10_rate_at_1_bar_per_s": -4.7, "its_range_over_the_methods": [-6.0, -4.4], "free_energy_of_reaction_eV": 1.28}, "900 °C": {"log10_prefactor_per_s": 12.5, "log10_rate_once_there_per_s": 2.6, "log10_rate_at_1_bar_per_s": -0.3, "its_range_over_the_methods": [-1.5, -0.3], "free_energy_of_reaction_eV": 2.07}}}, "doubts": ["Some of these results are doubtful; see the notes after them."], "notes_on_the_results": {"doubts": ["With the gas taken from the path's start, the film relaxes to a form 0.11 eV over its first, so energies over the bare film may be too high by as much, and the barrier off by as much."]}}, {"cell": 3, "atoms_M_and_X": [108, 4], "chosen_for": "being typical", "no_result": "r²SCAN+rVV10 gave no result here. The products fell back."}], "run_times": ["r²SCAN+rVV10 relaxation of the film alone, in VASP, 3 runs (108 atoms): 262 to 755 s each on 16 vCPUs (AMD EPYC, Intel Xeon).", "a search for the reaction's paths with the learned potential PET-MAD and D3(BJ), 3 runs (111 atoms): 7,827 to 9,383 s each on 8 vCPUs (AMD EPYC).", "r²SCAN+rVV10 search for the saddle and its two sides, in VASP, with the learned potential PET-MAD choosing the steps, 7 runs (111 atoms): 973 to 6,720 s each on 16 vCPUs (AMD EPYC).", "r²SCAN+rVV10 relaxation of the products, in VASP, with the learned potential PET-MAD choosing the steps, 7 runs (111 atoms): 236 to 763 s each on 16 vCPUs (AMD EPYC).", "single points in r²SCAN+rVV10, then rev-vdW-DF2, then r²SCAN, then PBE0-D3(BJ), in VASP, 22 runs (3 to 111 atoms): 158 to 4,091 s each on 16 vCPUs (AMD EPYC, Intel Xeon).", "r²SCAN+rVV10 vibrations of the reacting atoms, by finite differences, in VASP, 24 runs (108 to 111 atoms): 706 to 2,832 s each on 16 vCPUs (AMD EPYC, Intel Xeon).", "r²SCAN+rVV10 single points with no spin, opposed spins and as a triplet, in VASP, 12 runs (111 atoms): 488 to 1,176 s each on 16 vCPUs (AMD EPYC, Intel Xeon).", "r²SCAN+rVV10 relaxation of the film once the gas is taken out, in VASP, with the learned potential PET-MAD choosing the steps, 6 runs (108 atoms): 317 to 989 s each on 16 vCPUs (AMD EPYC, Intel Xeon).", "r²SCAN+rVV10 relaxation and vibrations of the free gas, in VASP (3 atoms): 507 s on 16 vCPUs (Intel Xeon)."]}